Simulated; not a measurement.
{"formula": "Ba2Zn2As2O", "space_group": "C2/m", "property": "electric field gradients and quadrupole couplings", "method": {"name": "r²SCAN", "program": "dft", "known_error": "In our tests on 74 crystals, 83 quadrupole couplings of various elements lay typically 10% from the measured ones, and within 25% four times in five, though small ones can be far off."}, "notes": ["The gradients are for atoms at rest. Vzz is the tensor's principal value of largest size. A coupling is the size of eQVzz/h, for the isotope's tabulated quadrupole moment Q (Stone, IAEA, INDC(NDS)-0833, 2021).", "The remaining notes are on the crystal's structure and ground state.", "The gap of an oxide of Zn, Cd, In or tetravalent Sn in r²SCAN is often half the real one."], "structure": {"cell": {"a": 12.228, "b": 4.127, "c": 7.495, "beta": 122.56}, "sites": [["Ba", "4i", 0.4558, 0, 0.7148], ["Zn", "4i", 0.1906, 0, 0.081], ["As", "4i", 0.1907, 0, 0.7293], ["O", "2a", 0, 0, 0]], "relaxed_in": "r²SCAN", "starting_structure": "a calculated one, made by putting other elements into a structure from the Materials Project or the Crystallography Open Database and relaxing it with the learned potential PET-OMat"}, "values": {"sites": {"Ba": {"Vzz_1e21_V_per_m2": -3.87, "asymmetry": 0.71, "isotope": "137Ba", "quadrupole_coupling_size_MHz": 22.1, "highest_NQR_line_MHz": 11.9}, "Zn": {"Vzz_1e21_V_per_m2": -2.68, "asymmetry": 0.8, "isotope": "67Zn", "quadrupole_coupling_size_MHz": 7.91, "highest_NQR_line_MHz": 2.16}, "As": {"Vzz_1e21_V_per_m2": -4.5, "asymmetry": 0.72, "Vzz_axis": "at 68° to its shortest bond (to Zn)", "isotope": "75As", "quadrupole_coupling_size_MHz": 33.8, "highest_NQR_line_MHz": 18.3}, "O": {"Vzz_1e21_V_per_m2": 7.27, "asymmetry": 0.01, "isotope": "17O", "quadrupole_coupling_size_MHz": 4.5, "highest_NQR_line_MHz": 1.35}}}, "ground_state": {"method": "r²SCAN", "program": "dft", "energy_above_hull_meV_per_atom": 0, "magnetic_order": "none"}, "notes_on_the_results": {"notes": ["By Löwdin's projections, As's p orbital along the axis of Vzz holds 1.45 electrons, and the two across it 1.45 each on average. These counts move charge from anions to cations, so they compare only between sites with like neighbours, and to about 0.03 electron. In our tests an imbalance of under 0.2 electron followed the gradient poorly."]}, "run_times": {"this_property": ["r²SCAN single point with electric field gradients (7 atoms, 240 k-points): 13 s on 4 vCPUs (AMD EPYC).", "r²SCAN single point (7 atoms, 240 k-points): 12 s on 4 vCPUs (AMD EPYC).", "Together these used 1.7 vCPU-minutes."]}}